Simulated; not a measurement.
{"formula": "Sr2ScMoO6", "space_group": "C2/m", "property": "magnetic ordering temperature, exchange couplings and magnons", "method": {"name": "r²SCAN+U (U = 2.7 eV on Mo) fit to collinear orders' energies, with a classical Monte Carlo", "program": "The DFT code and UppASD 6.0.2", "known_error": "On oxides and fluorides with a U it was mostly too low, and came within a quarter of the measured ordering temperature for 7 of 9 in our first test but only 1 of 11 in a second, where it gave 0.1 to 2 times the measured one, and it was far too high for a ferromagnetic iodide."}, "notes": ["The couplings are from the energies of collinear orders, with the relaxed crystal held. 18 runs were made, in cells of up to 40 atoms. The k-meshes have 36 to 75 points. The order's distortion, which is averaged out of the structure, is left out of these runs too. It lowers the calculated order, so the model can understate that order's stability and its ordering temperature.", "The magnons are from linear spin-wave theory without anisotropy.", "The Curie–Weiss temperature is much rougher than an ordering temperature, and can have the wrong sign where couplings compete.", "A coupling's neighbours are the number of such pairs that an atom of its first site has, on average.", "With the same couplings, quantum spins S would have mean-field and Curie–Weiss temperatures (S + 1)/S times as large as these classical ones.", "With a U the couplings and magnons may still be too strong. Classical spins order too low, which can hide that in the temperature.", "The remaining notes are on the crystal's structure and ground state.", "The gap in r²SCAN+U may be too narrow, but a U on Mo or W can also open a gap in a crystal that is really a metal.", "r²SCAN+U can choose the wrong magnetic order, or give one to a crystal that really has none.", "A U can give moments to a compound with one d electron that really has none, as it does the metal SrVO₃, and VO₂, whose ions really pair."], "caution": "Some of these results are doubtful; see the notes after them.", "structure": {"cell": {"a": 9.751, "b": 5.711, "c": 5.735, "beta": 126.01}, "sites": [["Sr", "4i", 0.2494, 0, 0.7417], ["Sc", "2a", 0, 0, 0], ["Mo", "2d", 0, 0.5, 0.5], ["O", "4i", 0.263, 0, 0.2002], ["O", "8j", 0.0342, 0.2542, 0.289]], "relaxed_in": "r²SCAN+U (U = 2.7 eV on Mo)", "starting_structure": "a calculated one from the Alexandria database"}, "values": {"neel_temperature_K": 35, "mean_field_temperature_K": 73, "curie_weiss_temperature_K": -67, "model_keeps_the_order": true, "magnon_bandwidth_meV": 39, "fastest_magnon_speed_km_per_s": 25, "slowest_magnon_speed_km_per_s": 2.7, "mean_spins_with_what_they_induce_μB": {"Mo": 1.0}, "chief_couplings": [{"pair": "Mo–Mo", "distance_Å": 5.65, "neighbours": 4, "spins": "half opposed", "J_meV": 0.29}, {"pair": "Mo–Mo", "distance_Å": 5.65, "neighbours": 4, "spins": "half opposed", "J_meV": 0.15}, {"pair": "Mo–Mo", "distance_Å": 5.71, "neighbours": 2, "spins": "opposed", "J_meV": -5.74}, {"pair": "Mo–Mo", "distance_Å": 5.74, "neighbours": 2, "spins": "opposed", "J_meV": -3.74}, {"pair": "Mo–Mo", "distance_Å": 7.89, "neighbours": 2, "spins": "parallel", "J_meV": 0.04}, {"pair": "Mo–Mo", "distance_Å": 8.09, "neighbours": 4, "spins": "parallel", "J_meV": -0.03}]}, "ground_state": {"method": "r²SCAN+U", "program": "dft", "energy_above_hull_meV_per_atom": 0, "magnetic_order": "antiferromagnetic"}, "notes_on_the_results": {"notes": ["They are fitted to E = −Σ J e·e over pairs of unit vectors, so a positive J favours parallel spins. There are 6 couplings, out to 8.1 Å, which take in those of longer bonds. The fit misses the energies by 0.02 meV per spin, where those energies span 20 meV per spin.", "All of one atom's couplings add up to: Mo +18.9 meV. In such a sum each counts as positive where it favours this order. In the model, parallel spins lie 18 meV per spin above this order, with the structure held.", "In the model this order is stable against every small turn, so no spiral, canting or other order lies lower.", "In one direction its order has next to no stiffness, since its layers or chains are hardly coupled or since couplings cancel, and a lone layer or chain of such spins never quite orders. So the Monte Carlo's figure is only an estimate: the temperature at which the order spreads across the finite sample that was simulated, or across one of its layers. Whether and where the real crystal orders would depend on its anisotropy and on quantum fluctuations, which are left out.", "The remaining notes are on the crystal's structure and ground state.", "In its magnetic order, a distortion strains the crystal by up to 0.3% and shifts atoms by up to 0.06 Å, which is averaged out in the structure that is given."]}, "run_times": {"this_property": ["r²SCAN+U single point, 18 runs (spin-polarised): from 17 s (20 atoms, 75 k-points) to 53 s (40 atoms, 40 k-points) on 16 vCPUs (AMD EPYC), summing to 8.8 min.", "UppASD, classical Heisenberg Monte Carlo temperature scan with the model's ground state and spin waves (2 spins and 18 couplings per cell, supercells of some thousands of spins): 29 s on 16 vCPUs (AMD EPYC).", "Together these used 2.5 vCPU-hours."]}}